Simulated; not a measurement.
{"formula": "Sr4AsNTe", "space_group": "Cmcm", "property": "electric field gradients and quadrupole couplings", "method": {"name": "r²SCAN+rVV10", "program": "dft", "known_error": "In our tests on 74 crystals, 83 quadrupole couplings of various elements lay typically 10% from the measured ones, and within 25% four times in five, though small ones can be far off."}, "notes": ["The gradients are for atoms at rest. Vzz is the tensor's principal value of largest size. A coupling is the size of eQVzz/h, for the isotope's tabulated quadrupole moment Q (Stone, IAEA, INDC(NDS)-0833, 2021). A site's number counts its element's sites in the structure's order.", "Spin–orbit coupling is left out, which can move the gradients at and beside Te. In our tests it moved some heavy elements' by next to nothing, and Bi's in Bi₂Se₃ by over half.", "The remaining notes are on the crystal's structure and ground state.", "Without spin–orbit coupling, a narrow gap in r²SCAN+rVV10 of a compound of Sb, Te, Hg or Tl can be too wide as well as too narrow."], "values": {"sites": {"Sr1": {"Vzz_1e21_V_per_m2": -9.93, "asymmetry": 0.41, "isotope": "87Sr", "quadrupole_coupling_size_MHz": 73.2, "highest_NQR_line_MHz": 12.0}, "Sr2": {"Vzz_1e21_V_per_m2": -11.4, "asymmetry": 0.38, "isotope": "87Sr", "quadrupole_coupling_size_MHz": 83.9, "highest_NQR_line_MHz": 13.8}, "Sr3": {"Vzz_1e21_V_per_m2": -22.9, "asymmetry": 0.27, "isotope": "87Sr", "quadrupole_coupling_size_MHz": 169, "highest_NQR_line_MHz": 27.9}, "As": {"Vzz_1e21_V_per_m2": -5.79, "asymmetry": 0.03, "Vzz_axis": "along b (towards a neighbouring Sr)", "isotope": "75As", "quadrupole_coupling_size_MHz": 43.5, "highest_NQR_line_MHz": 21.8}, "N": {"Vzz_1e21_V_per_m2": 2.36, "asymmetry": 0.1, "isotope": "14N", "quadrupole_coupling_size_MHz": 1.17, "highest_NQR_line_MHz": 0.903}, "Te": {"Vzz_1e21_V_per_m2": -7.23, "asymmetry": 0.07}}}, "structure": {"cell": {"a": 7.087, "b": 16.415, "c": 7.089}, "sites": [["Sr", "4c", 0, 0.0802, 0.25], ["Sr", "4c", 0, 0.4059, 0.25], ["Sr", "8d", 0.25, 0.25, 0], ["As", "4c", 0, 0.8861, 0.25], ["N", "4c", 0, 0.2529, 0.25], ["Te", "4c", 0, 0.6067, 0.25]], "relaxed_in": "r²SCAN+rVV10", "starting_structure": "a calculated one from the Alexandria database"}, "ground_state": {"method": "r²SCAN+rVV10", "program": "dft", "energy_above_hull_meV_per_atom": 13, "magnetic_order": "none"}, "notes_on_the_results": {"notes": ["By Löwdin's projections, As's p orbital along the axis of Vzz holds 1.40 electrons, and the two across it 1.34 each on average. These counts move charge from anions to cations, so they compare only between sites with like neighbours, and to about 0.03 electron. In our tests an imbalance of under 0.2 electron followed the gradient poorly."]}, "run_times": {"this_property": ["r²SCAN+rVV10 single point with electric field gradients (14 atoms, 120 k-points): 11 s on 16 vCPUs (AMD EPYC).", "r²SCAN+rVV10 single point (14 atoms, 120 k-points): 15 s on 16 vCPUs (AMD EPYC).", "Together these used 6.9 vCPU-minutes."]}}